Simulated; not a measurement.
{"formula": "Bi2GeO5", "space_group": "C2/c", "property": "electric field gradients and quadrupole couplings", "method": {"name": "r²SCAN", "program": "dft", "known_error": "In our tests on 74 crystals, 83 quadrupole couplings of various elements lay typically 10% from the measured ones, and within 25% four times in five, though small ones can be far off."}, "notes": ["The gradients are for atoms at rest. Vzz is the tensor's principal value of largest size. A coupling is the size of eQVzz/h, for the isotope's tabulated quadrupole moment Q (Stone, IAEA, INDC(NDS)-0833, 2021, and for Bi arXiv:2503.19488). A site's number counts its element's sites in the structure's order. The gradients are calculated with harder PAW data than usual, which can change the gradients at elements other than Bi by about a tenth.", "Spin–orbit coupling is left out, which can move the gradients at and beside Bi. In our tests it moved some heavy elements' by next to nothing, and Bi's in Bi₂Se₃ by over half.", "The remaining notes are on the crystal's structure and ground state.", "With spin–orbit coupling a gap in r²SCAN is usually too narrow, so it needn't be nearer the real one than the gap without."], "caution": "The crystal's structure or ground state is in some doubt; see the notes after the results.", "structure": {"cell": {"a": 15.097, "b": 7.027, "c": 11.242, "beta": 122.27}, "sites": [["Bi", "8f", 0.0461, 0.2442, 0.4911], ["Bi", "8f", 0.1431, 0.1114, 0.8463], ["Ge", "8f", 0.1825, 0.4088, 0.3141], ["O", "8f", 0.0239, 0.086, 0.9079], ["O", "8f", 0.0883, 0.5072, 0.1515], ["O", "8f", 0.1263, 0.2017, 0.3339], ["O", "8f", 0.1982, 0.1339, 0.6727], ["O", "8f", 0.2046, 0.4357, 0.9504]], "relaxed_in": "r²SCAN", "starting_structure": "a calculated one from the Alexandria database"}, "values": {"sites": {"Bi1": {"Vzz_1e21_V_per_m2": -24.9, "asymmetry": 0.4, "Vzz_axis": "at 29° to its shortest bond (to O)", "isotope": "209Bi", "quadrupole_coupling_size_MHz": 254, "highest_NQR_line_MHz": 41.8}, "Bi2": {"Vzz_1e21_V_per_m2": -13.0, "asymmetry": 0.54, "Vzz_axis": "at 39° to its shortest bond (to O)", "isotope": "209Bi", "quadrupole_coupling_size_MHz": 133, "highest_NQR_line_MHz": 21.6}, "Ge": {"Vzz_1e21_V_per_m2": -1.83, "asymmetry": 0.52, "isotope": "73Ge", "quadrupole_coupling_size_MHz": 8.68, "highest_NQR_line_MHz": 1.41}, "O1": {"Vzz_1e21_V_per_m2": 5.47, "asymmetry": 0.37, "isotope": "17O", "quadrupole_coupling_size_MHz": 3.39, "highest_NQR_line_MHz": 0.991}, "O2": {"Vzz_1e21_V_per_m2": 9.7, "asymmetry": 0.33, "isotope": "17O", "quadrupole_coupling_size_MHz": 6.01, "highest_NQR_line_MHz": 1.76}, "O3": {"Vzz_1e21_V_per_m2": 9.3, "asymmetry": 0.41, "isotope": "17O", "quadrupole_coupling_size_MHz": 5.75, "highest_NQR_line_MHz": 1.67}, "O4": {"Vzz_1e21_V_per_m2": 9.16, "asymmetry": 0.79, "isotope": "17O", "quadrupole_coupling_size_MHz": 5.67, "highest_NQR_line_MHz": 1.55}, "O5": {"Vzz_1e21_V_per_m2": 7.94, "asymmetry": 0.49, "isotope": "17O", "quadrupole_coupling_size_MHz": 4.91, "highest_NQR_line_MHz": 1.41}}}, "ground_state": {"method": "r²SCAN", "program": "dft", "energy_above_hull_meV_per_atom": 51, "magnetic_order": "none"}, "notes_on_the_results": {"notes": ["By Löwdin's projections, Bi1's p orbital along the axis of Vzz holds 0.55 electrons, and the two across it 0.49 each on average; Bi2's p orbital along the axis of Vzz holds 0.54 electrons, and the two across it 0.50 each on average. These counts move charge from anions to cations, so they compare only between sites with like neighbours, and to about 0.03 electron. In our tests an imbalance of under 0.2 electron followed the gradient poorly.", "The remaining notes are on the crystal's structure and ground state.", "Another structure of this formula, one from the Materials Project in space group Cmc2_1, lies 43 meV per atom below the crystal.", "The ground state's band edges weren't searched for again with spin–orbit coupling, so its gap with that may be too wide.", "Without spin–orbit coupling, a wide gap in r²SCAN of an oxide of Bi is typically within about 10% of the measured edge of absorption."]}, "run_times": {"this_property": ["r²SCAN single point with electric field gradients (32 atoms, 100 k-points, 800 eV cutoff): 56 s on 16 vCPUs (AMD EPYC).", "r²SCAN single point (32 atoms, 100 k-points): 33 s on 16 vCPUs (AMD EPYC).", "Together these used 24 vCPU-minutes."]}}